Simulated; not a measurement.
{"material": "amorphous Nb₀.₇Ta₀.₃O₂.₁₄N₀.₂₄ on 4H-SiC", "family": "amorphous insulators on GaN and silicon carbide", "design": {"channel": "4H-SiC", "host": "Nb", "guest": "Ta", "share": 0.3, "nitrogen": 0.1}, "what": "one periodic stack of amorphous Nb₀.₇Ta₀.₃O₂.₁₄N₀.₂₄ and 4H-SiC(0001), with two interfaces", "formula": "Nb19Ta8C120H24N7O69Si120", "method": "Quenched from the melt with the learned potential PET-MAD, and partly relaxed in r²SCAN with the channel's inner planes held. The barriers use this stack's line-up, HSE06 edges for the channel, and dielectric-dependent PBE0 edges for the vibrating glass. The channel is two mirrored halves, whose backs are capped with hydrogen and face each other across a gap.", "check_against_measurements": {"summary": "Barriers for holes were compared with 18 photoemission values from three groups, mostly of simple oxides on GaN. A change of insulator within one group's values was 0.63 eV off, against 1.03 eV for predicting no change, but among the metal oxides alone it was hardly better than predicting no change. Barriers for electrons failed the same check (1.6 eV off, no better than no change), and oxynitrides, the interface's own dipole and the other properties are unchecked.", "properties": {"barrier for holes": {"bar": "missed, with an error in a change of 0.63 eV, where 0.5 was allowed and predicting no change gives 1.03", "least_change_taken_as_resolved": "0.65 eV"}}, "failed": {"barrier for electrons": "an error in a change of 1.63 eV, against a bar of 0.50 and 1.60 for predicting no change"}}, "known_limit": "Against 12 measured cases on GaN and SiC, ten of this method's conduction edges were within about 0.8 eV, as often high as low. MgO's was about 3 eV too low, and that of an oxide of Al and Ti 1.5 eV too high. So a change in the barrier for electrons between insulators was no better than predicting none.", "caveats": ["By our own rule, a cell is partly crystallised if its cations' strongest Bragg peak is over half a perfect crystal's. Glassy ones have 0.15 to 0.4 of it, and some lie between.", "The hybrid's gaps of these glasses can miss those of real films by about 2 eV either way. Silica's is 9.9 eV against a measured 8.9 (Afanas'ev and Stesmans, 2000), and MgO's barriers on GaN are 2.3 eV for holes and 0.1 for electrons, against a measured 1.2 and 2.8 (Supardan and colleagues, 2019)."], "quench_ps": 14.1, "partly_crystallised": false, "strongest_bragg_peak_of_the_cations": 0.273, "barriers_ev": {"electrons": -0.116, "holes": 1.428}, "r2scan_gap_at_one_k_point_ev": 2.051, "largest_force_left_ev_angstrom": 0.085, "structure_from_learned_potential": {"lattice_angstrom": [[9.228, 5.328, 0.0], [-9.228, 5.328, 0.0], [0.0, 0.0, 45.841]], "sites_fractional": [["Si", 0.9995, 0.5027, 0.598], ["Si", 0.1681, 0.8406, 0.5978], ["Si", 0.0011, 0.0033, 0.5958], ["Si", 0.1694, 0.3343, 0.5981], ["Si", 0.3352, 0.6678, 0.5997], ["Si", 0.3358, 0.1715, 0.5964], ["Si", 0.5003, 0.5004, 0.5966], ["Si", 0.6645, 0.8397, 0.5984], ["Si", 0.4962, 0.0025, 0.5978], ["Si", 0.6685, 0.3393, 0.5986], ["Si", 0.8351, 0.6685, 0.5982], ["Si", 0.8387, 0.1702, 0.6024], ["C", 0.1684, 0.6705, 0.5856], ["C", 0.3336, 0.0044, 0.5831], ["C", 0.1687, 0.17, 0.5831], ["C", 0.3331, 0.5019, 0.5842], ["C", 0.4974, 0.8356, 0.5841], ["C", 0.502, 0.3354, 0.5829], ["C", 0.668, 0.6717, 0.5853], ["C", 0.8332, 0.004, 0.5848], ["C", 0.6697, 0.1691, 0.5866], ["C", 0.8345, 0.5027, 0.5834], ["C", 0.9998, 0.8352, 0.5838], ["C", 0.0018, 0.3351, 0.5855], ["Si", 0.1672, 0.6674, 0.5436], ["Si", 0.3335, 0.0007, 0.5425], ["Si", 0.1673, 0.1677, 0.5425], ["Si", 0.3328, 0.5004, 0.5431], ["Si", 0.4991, 0.8334, 0.5432], ["Si", 0.5005, 0.3334, 0.5425], ["Si", 0.6671, 0.6678, 0.5434], ["Si", 0.8327, 0.0012, 0.5434], ["Si", 0.6679, 0.1671, 0.5442], ["Si", 0.8333, 0.5002, 0.5429], ["Si", 0.9998, 0.8331, 0.5428], ["Si", 0.9997, 0.333, 0.5437], ["C", 0.1667, 0.5, 0.5293], ["C", 0.3333, 0.8333, 0.5293], ["C", 0.1667, 1.0, 0.5293], ["C", 0.3333, 0.3333, 0.5293], ["C", 0.5, 0.6667, 0.5293], ["C", 0.5, 0.1667, 0.5293], ["C", 0.6667, 0.5, 0.5293], ["C", 0.8333, 0.8333, 0.5293], ["C", 0.6667, 1.0, 0.5293], ["C", 0.8333, 0.3333, 0.5293], ["C", 0.0, 0.6667, 0.5293], ["C", 0.0, 0.1667, 0.5293], ["Si", 0.1667, 0.5, 0.488], ["Si", 0.3333, 0.8333, 0.488], ["Si", 0.1667, 1.0, 0.488], ["Si", 0.3333, 0.3333, 0.488], ["Si", 0.5, 0.6667, 0.488], ["Si", 0.5, 0.1667, 0.488], ["Si", 0.6667, 0.5, 0.488], ["Si", 0.8333, 0.8333, 0.488], ["Si", 0.6667, 1.0, 0.488], ["Si", 0.8333, 0.3333, 0.488], ["Si", 0.0, 0.6667, 0.488], ["Si", 0.0, 0.1667, 0.488], ["C", 0.1667, 0.6667, 0.4742], ["C", 0.3333, 0.0, 0.4742], ["C", 0.1667, 0.1667, 0.4742], ["C", 0.3333, 0.5, 0.4742], ["C", 0.5, 0.8333, 0.4742], ["C", 0.5, 0.3333, 0.4742], ["C", 0.6667, 0.6667, 0.4742], ["C", 0.8333, 0.0, 0.4742], ["C", 0.6667, 0.1667, 0.4742], ["C", 0.8333, 0.5, 0.4742], ["C", 0.0, 0.8333, 0.4742], ["C", 0.0, 0.3333, 0.4742], ["Si", 0.1667, 0.6667, 0.433], ["Si", 0.3333, 0.0, 0.433], ["Si", 0.1667, 0.1667, 0.433], ["Si", 0.3333, 0.5, 0.433], ["Si", 0.5, 0.8333, 0.433], ["Si", 0.5, 0.3333, 0.433], ["Si", 0.6667, 0.6667, 0.433], ["Si", 0.8333, 0.0, 0.433], ["Si", 0.6667, 0.1667, 0.433], ["Si", 0.8333, 0.5, 0.433], ["Si", 0.0, 0.8333, 0.433], ["Si", 0.0, 0.3333, 0.433], ["C", 1.0, 0.5, 0.4194], ["C", 0.1667, 0.8333, 0.4194], ["C", 0.0, 0.0, 0.4194], ["C", 0.1667, 0.3333, 0.4194], ["C", 0.3333, 0.6667, 0.4194], ["C", 0.3333, 0.1667, 0.4194], ["C", 0.5, 0.5, 0.4194], ["C", 0.6667, 0.8333, 0.4194], ["C", 0.5, 1.0, 0.4194], ["C", 0.6667, 0.3333, 0.4194], ["C", 0.8333, 0.6667, 0.4194], ["C", 0.8333, 0.1667, 0.4194], ["Si", 1.0, 0.5, 0.3781], ["Si", 0.1667, 0.8333, 0.3781], ["Si", 0.0, 0.0, 0.3781], ["Si", 0.1667, 0.3333, 0.3781], ["Si", 0.3333, 0.6667, 0.3781], ["Si", 0.3333, 0.1667, 0.3781], ["Si", 0.5, 0.5, 0.3781], ["Si", 0.6667, 0.8333, 0.3781], ["Si", 0.5, 1.0, 0.3781], ["Si", 0.6667, 0.3333, 0.3781], ["Si", 0.8333, 0.6667, 0.3781], ["Si", 0.8333, 0.1667, 0.3781], ["C", 0.1667, 0.6667, 0.3643], ["C", 0.3333, 0.0, 0.3643], ["C", 0.1667, 0.1667, 0.3643], ["C", 0.3333, 0.5, 0.3643], ["C", 0.5, 0.8333, 0.3643], ["C", 0.5, 0.3333, 0.3643], ["C", 0.6667, 0.6667, 0.3643], ["C", 0.8333, 0.0, 0.3643], ["C", 0.6667, 0.1667, 0.3643], ["C", 0.8333, 0.5, 0.3643], ["C", 0.0, 0.8333, 0.3643], ["C", 0.0, 0.3333, 0.3643], ["H", 0.1667, 0.6667, 0.341], ["H", 0.3333, 0.0, 0.341], ["H", 0.1667, 0.1667, 0.341], ["H", 0.3333, 0.5, 0.341], ["H", 0.5, 0.8333, 0.341], ["H", 0.5, 0.3333, 0.341], ["H", 0.6667, 0.6667, 0.341], ["H", 0.8333, 0.0, 0.341], ["H", 0.6667, 0.1667, 0.341], ["H", 0.8333, 0.5, 0.341], ["H", 0.0, 0.8333, 0.341], ["H", 0.0, 0.3333, 0.341], ["Si", 0.999, 0.5018, 0.001], ["Si", 0.1663, 0.8343, 0.0005], ["Si", 0.0019, 0.0041, 0.9987], ["Si", 0.167, 0.3355, 0.0006], ["Si", 0.3319, 0.6658, 0.0027], ["Si", 0.3292, 0.168, 0.9983], ["Si", 0.4976, 0.5003, 0.0006], ["Si", 0.667, 0.8297, 0.9978], ["Si", 0.4926, 0.9941, 0.9991], ["Si", 0.6682, 0.3333, 0.9994], ["Si", 0.8278, 0.6651, 0.9988], ["Si", 0.8317, 0.1655, 0.9998], ["C", 0.1651, 0.6669, 0.0145], ["C", 0.3316, 0.0026, 0.0134], ["C", 0.1658, 0.1685, 0.0138], ["C", 0.3321, 0.4996, 0.0149], ["C", 0.5016, 0.8327, 0.0133], ["C", 0.4999, 0.3327, 0.0121], ["C", 0.6645, 0.6658, 0.0138], ["C", 0.8321, 0.999, 0.0121], ["C", 0.6632, 0.1633, 0.0125], ["C", 0.832, 0.5011, 0.0135], ["C", 0.9973, 0.8335, 0.0122], ["C", 0.9982, 0.3331, 0.0135], ["Si", 0.1661, 0.6667, 0.0554], ["Si", 0.3332, 0.001, 0.0546], ["Si", 0.1665, 0.1667, 0.0548], ["Si", 0.3332, 0.4998, 0.0556], ["Si", 0.5011, 0.8336, 0.0547], ["Si", 0.5, 0.3329, 0.0543], ["Si", 0.6663, 0.6668, 0.0548], ["Si", 0.833, 0.9996, 0.0542], ["Si", 0.6658, 0.1658, 0.0544], ["Si", 0.8329, 0.5004, 0.0548], ["Si", 0.9993, 0.8335, 0.0542], ["Si", 0.9996, 0.333, 0.055], ["C", 0.1667, 0.5, 0.0685], ["C", 0.3333, 0.8333, 0.0685], ["C", 0.1667, 1.0, 0.0685], ["C", 0.3333, 0.3333, 0.0685], ["C", 0.5, 0.6667, 0.0685], ["C", 0.5, 0.1667, 0.0685], ["C", 0.6667, 0.5, 0.0685], ["C", 0.8333, 0.8333, 0.0685], ["C", 0.6667, 1.0, 0.0685], ["C", 0.8333, 0.3333, 0.0685], ["C", 0.0, 0.6667, 0.0685], ["C", 0.0, 0.1667, 0.0685], ["Si", 0.1667, 0.5, 0.1099], ["Si", 0.3333, 0.8333, 0.1099], ["Si", 0.1667, 1.0, 0.1099], ["Si", 0.3333, 0.3333, 0.1099], ["Si", 0.5, 0.6667, 0.1099], ["Si", 0.5, 0.1667, 0.1099], ["Si", 0.6667, 0.5, 0.1099], ["Si", 0.8333, 0.8333, 0.1099], ["Si", 0.6667, 1.0, 0.1099], ["Si", 0.8333, 0.3333, 0.1099], ["Si", 0.0, 0.6667, 0.1099], ["Si", 0.0, 0.1667, 0.1099], ["C", 0.1667, 0.6667, 0.1236], ["C", 0.3333, 0.0, 0.1236], ["C", 0.1667, 0.1667, 0.1236], ["C", 0.3333, 0.5, 0.1236], ["C", 0.5, 0.8333, 0.1236], ["C", 0.5, 0.3333, 0.1236], ["C", 0.6667, 0.6667, 0.1236], ["C", 0.8333, 0.0, 0.1236], ["C", 0.6667, 0.1667, 0.1236], ["C", 0.8333, 0.5, 0.1236], ["C", 0.0, 0.8333, 0.1236], ["C", 0.0, 0.3333, 0.1236], ["Si", 0.1667, 0.6667, 0.1648], ["Si", 0.3333, 0.0, 0.1648], ["Si", 0.1667, 0.1667, 0.1648], ["Si", 0.3333, 0.5, 0.1648], ["Si", 0.5, 0.8333, 0.1648], ["Si", 0.5, 0.3333, 0.1648], ["Si", 0.6667, 0.6667, 0.1648], ["Si", 0.8333, 0.0, 0.1648], ["Si", 0.6667, 0.1667, 0.1648], ["Si", 0.8333, 0.5, 0.1648], ["Si", 0.0, 0.8333, 0.1648], ["Si", 0.0, 0.3333, 0.1648], ["C", 1.0, 0.5, 0.1784], ["C", 0.1667, 0.8333, 0.1784], ["C", 0.0, 0.0, 0.1784], ["C", 0.1667, 0.3333, 0.1784], ["C", 0.3333, 0.6667, 0.1784], ["C", 0.3333, 0.1667, 0.1784], ["C", 0.5, 0.5, 0.1784], ["C", 0.6667, 0.8333, 0.1784], ["C", 0.5, 1.0, 0.1784], ["C", 0.6667, 0.3333, 0.1784], ["C", 0.8333, 0.6667, 0.1784], ["C", 0.8333, 0.1667, 0.1784], ["Si", 1.0, 0.5, 0.2197], ["Si", 0.1667, 0.8333, 0.2197], ["Si", 0.0, 0.0, 0.2197], ["Si", 0.1667, 0.3333, 0.2197], ["Si", 0.3333, 0.6667, 0.2197], ["Si", 0.3333, 0.1667, 0.2197], ["Si", 0.5, 0.5, 0.2197], ["Si", 0.6667, 0.8333, 0.2197], ["Si", 0.5, 1.0, 0.2197], ["Si", 0.6667, 0.3333, 0.2197], ["Si", 0.8333, 0.6667, 0.2197], ["Si", 0.8333, 0.1667, 0.2197], ["C", 0.1667, 0.6667, 0.2335], ["C", 0.3333, 0.0, 0.2335], ["C", 0.1667, 0.1667, 0.2335], ["C", 0.3333, 0.5, 0.2335], ["C", 0.5, 0.8333, 0.2335], ["C", 0.5, 0.3333, 0.2335], ["C", 0.6667, 0.6667, 0.2335], ["C", 0.8333, 0.0, 0.2335], ["C", 0.6667, 0.1667, 0.2335], ["C", 0.8333, 0.5, 0.2335], ["C", 0.0, 0.8333, 0.2335], ["C", 0.0, 0.3333, 0.2335], ["H", 0.1667, 0.6667, 0.2568], ["H", 0.3333, 0.0, 0.2568], ["H", 0.1667, 0.1667, 0.2568], ["H", 0.3333, 0.5, 0.2568], ["H", 0.5, 0.8333, 0.2568], ["H", 0.5, 0.3333, 0.2568], ["H", 0.6667, 0.6667, 0.2568], ["H", 0.8333, 0.0, 0.2568], ["H", 0.6667, 0.1667, 0.2568], ["H", 0.8333, 0.5, 0.2568], ["H", 0.0, 0.8333, 0.2568], ["H", 0.0, 0.3333, 0.2568], ["O", 0.8701, 0.9348, 0.7514], ["Nb", 0.0997, 0.3184, 0.8878], ["Nb", 0.5097, 0.7812, 0.8936], ["O", 0.6966, 0.3362, 0.9638], ["O", 0.3088, 0.7382, 0.7434], ["N", 0.3485, 0.6663, 0.6376], ["Nb", 0.1313, 0.6669, 0.7197], ["O", 0.092, 0.4966, 0.8066], ["O", 0.2683, 0.789, 0.8171], ["O", 0.3119, 0.6428, 0.9151], ["N", 0.0854, 0.3071, 0.6869], ["O", 0.8468, 0.6619, 0.6336], ["O", 0.4899, 0.4825, 0.6315], ["O", 0.936, 0.6303, 0.8705], ["Ta", 0.3393, 0.5019, 0.9386], ["O", 0.0158, 0.0241, 0.9631], ["O", 0.0822, 0.9169, 0.8046], ["O", 0.152, 0.7535, 0.9135], ["Ta", 0.8613, 0.5261, 0.6606], ["O", 0.856, 0.1778, 0.7268], ["Nb", 0.0732, 0.1357, 0.665], ["O", 0.3441, 0.876, 0.6823], ["Nb", 0.9511, 0.3076, 0.8169], ["O", 0.8145, 0.7655, 0.704], ["O", 0.482, 0.5027, 0.9649], ["N", 0.6678, 0.3604, 0.6354], ["O", 0.5217, 0.6225, 0.9165], ["O", 0.0167, 0.3896, 0.913], ["Nb", 0.6043, 0.6287, 0.7033], ["O", 0.5462, 0.7605, 0.6905], ["O", 0.8469, 0.3491, 0.8451], ["O", 0.0099, 0.1322, 0.9049], ["O", 0.0135, 0.0204, 0.6309], ["O", 0.1054, 0.1423, 0.7296], ["O", 0.0042, 0.2349, 0.7768], ["O", 0.1791, 0.8272, 0.9654], ["N", 0.4129, 0.4585, 0.6845], ["O", 0.6769, 0.817, 0.9621], ["O", 0.6136, 0.3535, 0.8516], ["O", 0.7038, 0.8555, 0.9004], ["Nb", 0.0147, 0.0217, 0.8311], ["Nb", 0.0581, 0.8175, 0.8891], ["O", 0.4646, 0.9621, 0.9641], ["Nb", 0.7578, 0.4573, 0.8789], ["O", 0.2313, 0.6, 0.6933], ["Nb", 0.1573, 0.1368, 0.9331], ["Ta", 0.7308, 0.7212, 0.9308], ["O", 0.1526, 0.0219, 0.682], ["O", 0.4419, 0.7247, 0.8556], ["O", 0.6407, 0.038, 0.6796], ["O", 0.4499, 0.1821, 0.6807], ["O", 0.9903, 0.4958, 0.9646], ["O", 0.7531, 0.3214, 0.9059], ["Nb", 0.6305, 0.1895, 0.831], ["Nb", 0.9787, 0.9224, 0.7215], ["N", 0.2658, 0.3457, 0.9105], ["Ta", 0.3127, 0.8075, 0.9396], ["O", 0.3438, 0.1774, 0.6327], ["Nb", 0.4089, 0.6476, 0.7589], ["Nb", 0.492, 0.8375, 0.6595], ["O", 0.3873, 0.6046, 0.7998], ["Nb", 0.2581, 0.9704, 0.8237], ["O", 0.1821, 0.4792, 0.8589], ["Nb", 0.824, 0.179, 0.6841], ["O", 0.837, 0.1813, 0.9629], ["O", 0.2557, 0.4582, 0.7474], ["O", 0.1765, 0.3248, 0.6344], ["O", 0.2185, 0.9017, 0.862], ["O", 0.0078, 0.6521, 0.6858], ["O", 0.9884, 0.5044, 0.6335], ["N", 0.5543, 0.6177, 0.7416], ["Ta", 0.2747, 0.6251, 0.8287], ["O", 0.469, 0.9906, 0.6335], ["O", 0.0092, 0.2045, 0.8443], ["O", 0.4459, 0.1086, 0.8102], ["O", 0.1815, 0.3516, 0.9647], ["O", 0.3237, 0.6596, 0.9662], ["O", 0.9593, 0.9021, 0.8611], ["O", 0.1795, 0.8706, 0.6328], ["O", 0.8278, 0.3538, 0.6822], ["Ta", 0.0687, 0.2929, 0.7371], ["N", 0.7583, 0.1804, 0.799], ["O", 0.1893, 0.0218, 0.9101], ["O", 0.5903, 0.8759, 0.7693], ["O", 0.7028, 0.551, 0.9051], ["O", 0.8601, 0.1762, 0.6381], ["O", 0.0755, 0.8229, 0.732], ["O", 0.9172, 0.8156, 0.9155], ["O", 0.029, 0.4905, 0.7348], ["O", 0.6467, 0.8567, 0.6335], ["Nb", 0.2598, 0.4781, 0.6691], ["O", 0.8045, 0.6574, 0.9634], ["O", 0.4594, 0.9118, 0.91], ["Ta", 0.5197, 0.3595, 0.6595], ["Ta", 0.3086, 0.0043, 0.6624], ["O", 0.2178, 0.1268, 0.837], ["O", 0.5946, 0.0512, 0.8549], ["O", 0.3095, 0.1712, 0.9628], ["Nb", 0.852, 0.3385, 0.9418], ["Nb", 0.7736, 0.0208, 0.7753], ["O", 0.6794, 0.5002, 0.6839], ["O", 0.9043, 0.0254, 0.6847], ["O", 0.8355, 0.965, 0.8081]]}, "structure_after_r2scan": {"lattice_angstrom": [[9.228, 5.328, 0.0], [-9.228, 5.328, 0.0], [0.0, 0.0, 45.841]], "sites_fractional": [["Si", 0.9993, 0.4999, 0.5976], ["Si", 0.1679, 0.8377, 0.5977], ["Si", 0.0013, 0.0015, 0.5961], ["Si", 0.1686, 0.3312, 0.5979], ["Si", 0.3351, 0.6653, 0.5992], ["Si", 0.3352, 0.1687, 0.5966], ["Si", 0.4986, 0.4971, 0.597], ["Si", 0.6651, 0.8375, 0.5983], ["Si", 0.4967, 0.9999, 0.5978], ["Si", 0.6687, 0.3373, 0.5984], ["Si", 0.8358, 0.6663, 0.5986], ["Si", 0.8372, 0.1678, 0.6019], ["C", 0.1682, 0.6682, 0.5856], ["C", 0.334, 0.0021, 0.5834], ["C", 0.1685, 0.1675, 0.5833], ["C", 0.3327, 0.4992, 0.5842], ["C", 0.4982, 0.8339, 0.5841], ["C", 0.5015, 0.3334, 0.5832], ["C", 0.6675, 0.6687, 0.5859], ["C", 0.8335, 0.002, 0.585], ["C", 0.6689, 0.167, 0.5866], ["C", 0.8347, 0.501, 0.5835], ["C", 0.9998, 0.8335, 0.5842], ["C", 0.0012, 0.3326, 0.5855], ["Si", 0.1672, 0.667, 0.5435], ["Si", 0.3336, 0.0004, 0.5426], ["Si", 0.1673, 0.1672, 0.5425], ["Si", 0.3327, 0.4998, 0.543], ["Si", 0.4992, 0.8332, 0.5431], ["Si", 0.5003, 0.3331, 0.5426], ["Si", 0.667, 0.6672, 0.5436], ["Si", 0.8329, 0.0007, 0.5434], ["Si", 0.6676, 0.1667, 0.544], ["Si", 0.8333, 0.5001, 0.5429], ["Si", 0.9997, 0.8328, 0.5429], ["Si", 0.9997, 0.3325, 0.5436], ["C", 0.1667, 0.5, 0.5293], ["C", 0.3333, 0.8333, 0.5293], ["C", 0.1667, 1.0, 0.5293], ["C", 0.3333, 0.3333, 0.5293], ["C", 0.5, 0.6667, 0.5293], ["C", 0.5, 0.1667, 0.5293], ["C", 0.6667, 0.5, 0.5293], ["C", 0.8333, 0.8333, 0.5293], ["C", 0.6667, 1.0, 0.5293], ["C", 0.8333, 0.3333, 0.5293], ["C", 0.0, 0.6667, 0.5293], ["C", 0.0, 0.1667, 0.5293], ["Si", 0.1667, 0.5, 0.488], ["Si", 0.3333, 0.8333, 0.488], ["Si", 0.1667, 1.0, 0.488], ["Si", 0.3333, 0.3333, 0.488], ["Si", 0.5, 0.6667, 0.488], ["Si", 0.5, 0.1667, 0.488], ["Si", 0.6667, 0.5, 0.488], ["Si", 0.8333, 0.8333, 0.488], ["Si", 0.6667, 1.0, 0.488], ["Si", 0.8333, 0.3333, 0.488], ["Si", 0.0, 0.6667, 0.488], ["Si", 0.0, 0.1667, 0.488], ["C", 0.1667, 0.6667, 0.4742], ["C", 0.3333, 0.0, 0.4742], ["C", 0.1667, 0.1667, 0.4742], ["C", 0.3333, 0.5, 0.4742], ["C", 0.5, 0.8333, 0.4742], ["C", 0.5, 0.3333, 0.4742], ["C", 0.6667, 0.6667, 0.4742], ["C", 0.8333, 0.0, 0.4742], ["C", 0.6667, 0.1667, 0.4742], ["C", 0.8333, 0.5, 0.4742], ["C", 0.0, 0.8333, 0.4742], ["C", 0.0, 0.3333, 0.4742], ["Si", 0.1667, 0.6667, 0.433], ["Si", 0.3333, 0.0, 0.433], ["Si", 0.1667, 0.1667, 0.433], ["Si", 0.3333, 0.5, 0.433], ["Si", 0.5, 0.8333, 0.433], ["Si", 0.5, 0.3333, 0.433], ["Si", 0.6667, 0.6667, 0.433], ["Si", 0.8333, 0.0, 0.433], ["Si", 0.6667, 0.1667, 0.433], ["Si", 0.8333, 0.5, 0.433], ["Si", 0.0, 0.8333, 0.433], ["Si", 0.0, 0.3333, 0.433], ["C", 1.0, 0.5, 0.4194], ["C", 0.1667, 0.8333, 0.4194], ["C", 0.0, 0.0, 0.4194], ["C", 0.1667, 0.3333, 0.4194], ["C", 0.3333, 0.6667, 0.4194], ["C", 0.3333, 0.1667, 0.4194], ["C", 0.5, 0.5, 0.4194], ["C", 0.6667, 0.8333, 0.4194], ["C", 0.5, 1.0, 0.4194], ["C", 0.6667, 0.3333, 0.4194], ["C", 0.8333, 0.6667, 0.4194], ["C", 0.8333, 0.1667, 0.4194], ["Si", 1.0, 0.5, 0.3781], ["Si", 0.1667, 0.8333, 0.3781], ["Si", 0.0, 0.0, 0.3781], ["Si", 0.1667, 0.3333, 0.3781], ["Si", 0.3333, 0.6667, 0.3781], ["Si", 0.3333, 0.1667, 0.3781], ["Si", 0.5, 0.5, 0.3781], ["Si", 0.6667, 0.8333, 0.3781], ["Si", 0.5, 1.0, 0.3781], ["Si", 0.6667, 0.3333, 0.3781], ["Si", 0.8333, 0.6667, 0.3781], ["Si", 0.8333, 0.1667, 0.3781], ["C", 0.1667, 0.6667, 0.3643], ["C", 0.3333, 0.0, 0.3643], ["C", 0.1667, 0.1667, 0.3643], ["C", 0.3333, 0.5, 0.3643], ["C", 0.5, 0.8333, 0.3643], ["C", 0.5, 0.3333, 0.3643], ["C", 0.6667, 0.6667, 0.3643], ["C", 0.8333, 0.0, 0.3643], ["C", 0.6667, 0.1667, 0.3643], ["C", 0.8333, 0.5, 0.3643], ["C", 0.0, 0.8333, 0.3643], ["C", 0.0, 0.3333, 0.3643], ["H", 0.1667, 0.6667, 0.341], ["H", 0.3333, 0.0, 0.341], ["H", 0.1667, 0.1667, 0.341], ["H", 0.3333, 0.5, 0.341], ["H", 0.5, 0.8333, 0.341], ["H", 0.5, 0.3333, 0.341], ["H", 0.6667, 0.6667, 0.341], ["H", 0.8333, 0.0, 0.341], ["H", 0.6667, 0.1667, 0.341], ["H", 0.8333, 0.5, 0.341], ["H", 0.0, 0.8333, 0.341], ["H", 0.0, 0.3333, 0.341], ["Si", 0.9994, 0.5005, 0.001], ["Si", 0.1668, 0.833, 0.0003], ["Si", 0.0025, 0.0033, 0.9987], ["Si", 0.1677, 0.3351, 0.0008], ["Si", 0.3323, 0.665, 0.0028], ["Si", 0.3298, 0.1669, 0.9984], ["Si", 0.4982, 0.4993, 0.0008], ["Si", 0.668, 0.8286, 0.998], ["Si", 0.4928, 0.9926, 0.999], ["Si", 0.669, 0.3321, 0.9993], ["Si", 0.8283, 0.664, 0.9989], ["Si", 0.8322, 0.1645, 0.9999], ["C", 0.1653, 0.6658, 0.0145], ["C", 0.3319, 0.0014, 0.0134], ["C", 0.1662, 0.1679, 0.0138], ["C", 0.3328, 0.4993, 0.015], ["C", 0.5022, 0.8318, 0.0133], ["C", 0.5007, 0.3319, 0.0121], ["C", 0.665, 0.6647, 0.0139], ["C", 0.8328, 0.9984, 0.0122], ["C", 0.6633, 0.162, 0.0124], ["C", 0.8326, 0.5002, 0.0135], ["C", 0.998, 0.8326, 0.012], ["C", 0.9986, 0.3323, 0.0135], ["Si", 0.166, 0.6663, 0.0554], ["Si", 0.3331, 0.0008, 0.0545], ["Si", 0.1665, 0.1665, 0.0548], ["Si", 0.3333, 0.4998, 0.0556], ["Si", 0.5012, 0.8333, 0.0547], ["Si", 0.5002, 0.3327, 0.0543], ["Si", 0.6663, 0.6665, 0.0548], ["Si", 0.8331, 0.9995, 0.0542], ["Si", 0.6656, 0.1654, 0.0543], ["Si", 0.833, 0.5003, 0.0547], ["Si", 0.9994, 0.8333, 0.0542], ["Si", 0.9997, 0.3329, 0.0549], ["C", 0.1667, 0.5, 0.0685], ["C", 0.3333, 0.8333, 0.0685], ["C", 0.1667, 1.0, 0.0685], ["C", 0.3333, 0.3333, 0.0685], ["C", 0.5, 0.6667, 0.0685], ["C", 0.5, 0.1667, 0.0685], ["C", 0.6667, 0.5, 0.0685], ["C", 0.8333, 0.8333, 0.0685], ["C", 0.6667, 1.0, 0.0685], ["C", 0.8333, 0.3333, 0.0685], ["C", 0.0, 0.6667, 0.0685], ["C", 0.0, 0.1667, 0.0685], ["Si", 0.1667, 0.5, 0.1099], ["Si", 0.3333, 0.8333, 0.1099], ["Si", 0.1667, 1.0, 0.1099], ["Si", 0.3333, 0.3333, 0.1099], ["Si", 0.5, 0.6667, 0.1099], ["Si", 0.5, 0.1667, 0.1099], ["Si", 0.6667, 0.5, 0.1099], ["Si", 0.8333, 0.8333, 0.1099], ["Si", 0.6667, 1.0, 0.1099], ["Si", 0.8333, 0.3333, 0.1099], ["Si", 0.0, 0.6667, 0.1099], ["Si", 0.0, 0.1667, 0.1099], ["C", 0.1667, 0.6667, 0.1236], ["C", 0.3333, 0.0, 0.1236], ["C", 0.1667, 0.1667, 0.1236], ["C", 0.3333, 0.5, 0.1236], ["C", 0.5, 0.8333, 0.1236], ["C", 0.5, 0.3333, 0.1236], ["C", 0.6667, 0.6667, 0.1236], ["C", 0.8333, 0.0, 0.1236], ["C", 0.6667, 0.1667, 0.1236], ["C", 0.8333, 0.5, 0.1236], ["C", 0.0, 0.8333, 0.1236], ["C", 0.0, 0.3333, 0.1236], ["Si", 0.1667, 0.6667, 0.1648], ["Si", 0.3333, 0.0, 0.1648], ["Si", 0.1667, 0.1667, 0.1648], ["Si", 0.3333, 0.5, 0.1648], ["Si", 0.5, 0.8333, 0.1648], ["Si", 0.5, 0.3333, 0.1648], ["Si", 0.6667, 0.6667, 0.1648], ["Si", 0.8333, 0.0, 0.1648], ["Si", 0.6667, 0.1667, 0.1648], ["Si", 0.8333, 0.5, 0.1648], ["Si", 0.0, 0.8333, 0.1648], ["Si", 0.0, 0.3333, 0.1648], ["C", 1.0, 0.5, 0.1784], ["C", 0.1667, 0.8333, 0.1784], ["C", 0.0, 0.0, 0.1784], ["C", 0.1667, 0.3333, 0.1784], ["C", 0.3333, 0.6667, 0.1784], ["C", 0.3333, 0.1667, 0.1784], ["C", 0.5, 0.5, 0.1784], ["C", 0.6667, 0.8333, 0.1784], ["C", 0.5, 1.0, 0.1784], ["C", 0.6667, 0.3333, 0.1784], ["C", 0.8333, 0.6667, 0.1784], ["C", 0.8333, 0.1667, 0.1784], ["Si", 1.0, 0.5, 0.2197], ["Si", 0.1667, 0.8333, 0.2197], ["Si", 0.0, 0.0, 0.2197], ["Si", 0.1667, 0.3333, 0.2197], ["Si", 0.3333, 0.6667, 0.2197], ["Si", 0.3333, 0.1667, 0.2197], ["Si", 0.5, 0.5, 0.2197], ["Si", 0.6667, 0.8333, 0.2197], ["Si", 0.5, 1.0, 0.2197], ["Si", 0.6667, 0.3333, 0.2197], ["Si", 0.8333, 0.6667, 0.2197], ["Si", 0.8333, 0.1667, 0.2197], ["C", 0.1667, 0.6667, 0.2335], ["C", 0.3333, 0.0, 0.2335], ["C", 0.1667, 0.1667, 0.2335], ["C", 0.3333, 0.5, 0.2335], ["C", 0.5, 0.8333, 0.2335], ["C", 0.5, 0.3333, 0.2335], ["C", 0.6667, 0.6667, 0.2335], ["C", 0.8333, 0.0, 0.2335], ["C", 0.6667, 0.1667, 0.2335], ["C", 0.8333, 0.5, 0.2335], ["C", 0.0, 0.8333, 0.2335], ["C", 0.0, 0.3333, 0.2335], ["H", 0.1667, 0.6667, 0.2568], ["H", 0.3333, 0.0, 0.2568], ["H", 0.1667, 0.1667, 0.2568], ["H", 0.3333, 0.5, 0.2568], ["H", 0.5, 0.8333, 0.2568], ["H", 0.5, 0.3333, 0.2568], ["H", 0.6667, 0.6667, 0.2568], ["H", 0.8333, 0.0, 0.2568], ["H", 0.6667, 0.1667, 0.2568], ["H", 0.8333, 0.5, 0.2568], ["H", 0.0, 0.8333, 0.2568], ["H", 0.0, 0.3333, 0.2568], ["O", 0.8934, 0.9299, 0.7506], ["Nb", 0.1049, 0.3116, 0.8869], ["Nb", 0.5141, 0.7783, 0.8941], ["O", 0.6987, 0.3334, 0.9636], ["O", 0.323, 0.7315, 0.7425], ["N", 0.3519, 0.6632, 0.6372], ["Nb", 0.1476, 0.6637, 0.7182], ["O", 0.1129, 0.4886, 0.8066], ["O", 0.2758, 0.7808, 0.8196], ["O", 0.3163, 0.6403, 0.9152], ["N", 0.0939, 0.3065, 0.6864], ["O", 0.8492, 0.6583, 0.6342], ["O", 0.4818, 0.4745, 0.6323], ["O", 0.9427, 0.6245, 0.8706], ["Ta", 0.34, 0.4972, 0.9386], ["O", 0.016, 0.0215, 0.9631], ["O", 0.0916, 0.9034, 0.8038], ["O", 0.1504, 0.7441, 0.9133], ["Ta", 0.8653, 0.5219, 0.6604], ["O", 0.8651, 0.1647, 0.7284], ["Nb", 0.0809, 0.1307, 0.6655], ["O", 0.3436, 0.8666, 0.6831], ["Nb", 0.9662, 0.2975, 0.8149], ["O", 0.8288, 0.7598, 0.7025], ["O", 0.4828, 0.501, 0.9651], ["N", 0.6689, 0.357, 0.6354], ["O", 0.5252, 0.619, 0.9166], ["O", 0.0181, 0.3773, 0.9126], ["Nb", 0.6158, 0.624, 0.7025], ["O", 0.5535, 0.7534, 0.6899], ["O", 0.8618, 0.3422, 0.8423], ["O", 0.0173, 0.1243, 0.904], ["O", 0.0153, 0.018, 0.6315], ["O", 0.1219, 0.1413, 0.7275], ["O", 0.0236, 0.2395, 0.7751], ["O", 0.1793, 0.8242, 0.9652], ["N", 0.4196, 0.4495, 0.6859], ["O", 0.6795, 0.8154, 0.9624], ["O", 0.6261, 0.3476, 0.8499], ["O", 0.7081, 0.857, 0.9026], ["Nb", 0.0161, 0.0072, 0.828], ["Nb", 0.0626, 0.814, 0.8885], ["O", 0.4651, 0.9592, 0.9641], ["Nb", 0.7622, 0.4547, 0.8783], ["O", 0.2476, 0.5965, 0.6919], ["Nb", 0.1591, 0.13, 0.9329], ["Ta", 0.7334, 0.7192, 0.9308], ["O", 0.1537, 0.0081, 0.6821], ["O", 0.4561, 0.7205, 0.856], ["O", 0.6423, 0.0311, 0.6814], ["O", 0.4525, 0.1735, 0.6806], ["O", 0.992, 0.4929, 0.9645], ["O", 0.7591, 0.3213, 0.9055], ["Nb", 0.6456, 0.1867, 0.8289], ["Nb", 0.9928, 0.9122, 0.7205], ["N", 0.2695, 0.3393, 0.9112], ["Ta", 0.313, 0.8045, 0.9396], ["O", 0.3427, 0.1721, 0.6332], ["Nb", 0.4257, 0.6447, 0.7582], ["Nb", 0.494, 0.8296, 0.6594], ["O", 0.412, 0.6144, 0.7993], ["Nb", 0.2677, 0.9684, 0.8239], ["O", 0.1994, 0.475, 0.8596], ["Nb", 0.8257, 0.1722, 0.6823], ["O", 0.8385, 0.1787, 0.9632], ["O", 0.2731, 0.4542, 0.7477], ["O", 0.1759, 0.3192, 0.6343], ["O", 0.2261, 0.9012, 0.8628], ["O", 0.0144, 0.6412, 0.6856], ["O", 0.988, 0.4967, 0.6333], ["N", 0.57, 0.612, 0.741], ["Ta", 0.2894, 0.6201, 0.8284], ["O", 0.4716, 0.9857, 0.6341], ["O", 0.023, 0.1989, 0.8432], ["O", 0.4557, 0.0993, 0.81], ["O", 0.1835, 0.3526, 0.9649], ["O", 0.3237, 0.6578, 0.9663], ["O", 0.9584, 0.8898, 0.8589], ["O", 0.1803, 0.8636, 0.633], ["O", 0.828, 0.3454, 0.6825], ["Ta", 0.0893, 0.2936, 0.735], ["N", 0.7696, 0.1757, 0.7962], ["O", 0.1937, 0.0122, 0.9113], ["O", 0.6139, 0.8853, 0.7641], ["O", 0.7052, 0.549, 0.9037], ["O", 0.8527, 0.1712, 0.6381], ["O", 0.0907, 0.8142, 0.7316], ["O", 0.9195, 0.8096, 0.9151], ["O", 0.0473, 0.4861, 0.7332], ["O", 0.6489, 0.8554, 0.6337], ["Nb", 0.2745, 0.4748, 0.6674], ["O", 0.8048, 0.6537, 0.9634], ["O", 0.4568, 0.9064, 0.9092], ["Ta", 0.5199, 0.3507, 0.6596], ["Ta", 0.3119, 0.9954, 0.6621], ["O", 0.2237, 0.1173, 0.8357], ["O", 0.6175, 0.0537, 0.8536], ["O", 0.3115, 0.1702, 0.963], ["Nb", 0.8542, 0.3359, 0.942], ["Nb", 0.7925, 0.0372, 0.7684], ["O", 0.6835, 0.4916, 0.6836], ["O", 0.9099, 0.0236, 0.6842], ["O", 0.8616, 0.9819, 0.8038]]}, "definitions": "The barrier for holes is the channel's valence edge less the insulator's, and that for electrons is the insulator's conduction edge less the channel's. By our own rule, the glass's valence edge passes over one filled level for every 20 anions, which in oxides usually puts it 0.2 to 0.7 eV under the highest, and with nitrogen can put it further. Its conduction edge passes over up to as many empty levels that are spread over fewer than ten atoms.", "run_times": ["r²SCAN and HSE06 on the channel's crystal (8 atoms): 8 s on 16 vCPUs (Intel Xeon).", "melt, quench and vibrations of the glass with PET-MAD, 6 runs (101 atoms): 1,889 to 2,760 s each on 4 vCPUs (AMD EPYC).", "r²SCAN relaxation of the glass in the DFT code, 6 runs (101 atoms): 226 to 754 s each on 16 vCPUs (Intel Xeon).", "levels of the glass in the DFT code, once with HSE06 and twice with dielectric-dependent PBE0, 6 runs (101 atoms): 436 to 620 s each on 16 vCPUs (Intel Xeon).", "melt and quench of the insulator on the channel with PET-MAD, 10 runs (271 atoms): 538 to 1,910 s each on 16 vCPUs (AMD EPYC, Intel Xeon).", "r²SCAN relaxation of the stack in the DFT code, 10 runs (367 atoms): 286 to 766 s each on 16 vCPUs (Intel Xeon)."]}